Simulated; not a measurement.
{"material": "amorphous Sn₅₂In₄₈ oxide", "family": "amorphous oxide semiconductors", "design": {"base": "Sn", "second": "In", "second_percent": 48, "third": null, "third_percent": 0, "fourth": null, "fourth_percent": 0}, "nominal_atomic_percent": {"In": 17.39, "O": 63.77, "Sn": 18.84}, "method": "One cell of this glass, which learned potentials quenched from the melt and DFT then relaxed. One cell's values scatter about the glass's. Springs kept the hot anions from pairing. So fast a quench leaves more disorder than a real glass has, and the composition may really crystallise or unmix. VASP then calculated the cells in r²SCAN+rVV10 at one k-point, without spin. A cell counts as relaxed if no force is over 0.15 eV/Å. A learned potential proposes how the ions follow a strain or a field, and directions in which it slides are pinned. That can leave one cell's modulus a fifth too high. The moduli are Voigt's averages, an upper bound. Neighbours are counted within 1.32 times the cation's usual distance to its three nearest anions, and their means are over the cations. The mean bond length averages each kind of bond's median. The formation energy is from the elements' crystals and molecules, whose runs had their own cutoff and k-meshes, with no correction. The electrons' responses are plain r²SCAN's. ε∞ is from our DFT code, by perturbation theory on a 3×3×3 mesh, with the cells as VASP had relaxed them. The ions' part of κ is VASP's, with Born charges from a finite field at one k-point. The spectrum is VASP's, of independent electrons on a 3×3×3 mesh, with the empty bands raised by HSE06's shift. Tauc's line is fitted where α is 30,000 to 200,000 per cm, and no gap is given where it ends well below the cells' lowest transitions. The index is at 633 nm, from our DFT code's ε∞, with that spectrum's dispersion.", "check_against_measurements": {"summary": "Against measurements on dense films and bulk glasses of oxides and oxynitrides, this method's mean error, and its root-mean-square error in a change, were: density 1% low and 5% (45 cases); Young's modulus 18% low and 21% (29 cases); index 1% high and 3% (34 cases); dielectric constant κ 3% low and 37% (76 cases); Tauc gap 13% low and 23% (31 cases, and 1 with no value). Over amorphous materials of all sorts, they were 1% high and 2% for 50 bond lengths, and 1% high and 13% for 53 coordination numbers. No formation energy or thermal conductivity was compared. Those cases had ε∞ from VASP's finite field at one k-point, so the index and κ with our DFT code's ε∞ haven't been compared with measurements.", "properties": {"density": {"bar": "met", "least_change_taken_as_resolved": "12%"}, "Young's modulus": {"bar": "missed, with an error in a change of 21% (23% among films), against a bar of 11% and 64% for predicting no change", "least_change_taken_as_resolved": "26%"}, "refractive index": {"bar": "missed, with an error in a change of 4.1% among films, against a bar of 3.5% and 19% for predicting no change", "least_change_taken_as_resolved": "7%"}, "dielectric constant κ": {"bar": "missed, with an error in a change of 37% (45% among films), against a bar of 15% and 90% for predicting no change", "least_change_taken_as_resolved": "57%"}, "mean bond length": {"bar": "missed, with an error in a change of 2.7% among films, against a bar of 2% and 22% for predicting no change", "least_change_taken_as_resolved": "4%"}, "mean coordination number": {"bar": "missed, with an error in a change of 13% (15% among films), against a bar of 10% and 69% for predicting no change", "least_change_taken_as_resolved": "17%"}}}, "atoms_in_the_cell": {"In": 18, "O": 65, "Sn": 19}, "density_g_per_cm3": 6.552, "youngs_modulus_gpa": 112.763, "mean_coordination": 5.811, "mean_bond_length_angstrom": 2.114, "formation_energy_ev_per_atom": -1.762, "static_dielectric_constant": 15.09, "refractive_index": 2.128, "bulk_modulus_gpa": 101.614, "shear_modulus_gpa": 42.874, "electronic_dielectric_constant": 4.282, "hse06_gap_between_levels_at_gamma_ev": 2.213, "failures": [], "structure_from_the_learned_potential": {"cubic_cell_side_angstrom": 11.082, "positions_angstrom": {"In": [[1.222, 0.261, 9.392], [4.147, 6.498, 4.26], [5.035, 5.762, 8.164], [1.446, 2.142, 1.936], [3.394, 3.528, 10.517], [10.451, 8.983, 6.939], [9.941, 2.74, 10.951], [3.15, 9.074, 7.141], [9.289, 1.689, 5.506], [1.692, 5.679, 1.403], [9.172, 4.261, 2.518], [6.639, 2.328, 0.246], [7.15, 7.328, 2.907], [4.336, 3.87, 2.543], [8.209, 3.442, 8.248], [4.525, 7.567, 0.785], [2.082, 5.562, 7.299], [1.621, 9.812, 1.978]], "O": [[7.065, 0.299, 8.083], [8.875, 6.277, 2.356], [4.869, 2.114, 7.143], [8.6, 0.703, 3.53], [8.978, 6.113, 7.803], [10.375, 7.39, 5.513], [10.271, 4.617, 4.279], [2.024, 9.406, 8.987], [6.604, 4.399, 9.084], [5.224, 2.842, 4.123], [8.133, 1.884, 10.011], [8.029, 3.962, 0.653], [7.584, 8.855, 4.448], [0.19, 4.83, 6.637], [5.839, 5.437, 3.452], [10.307, 7.991, 9.027], [7.835, 9.715, 9.85], [4.933, 6.226, 10.199], [5.225, 5.353, 6.087], [9.994, 3.959, 9.329], [1.141, 6.252, 9.061], [4.903, 8.225, 5.513], [7.179, 1.644, 5.623], [5.132, 8.124, 2.895], [2.163, 6.12, 5.083], [1.237, 0.411, 3.248], [3.252, 10.605, 5.449], [0.224, 2.072, 5.12], [2.462, 7.598, 0.497], [0.191, 9.046, 0.562], [3.52, 2.238, 1.344], [4.843, 9.616, 10.962], [2.541, 3.702, 6.149], [8.61, 8.912, 2.049], [5.242, 1.07, 10.263], [9.307, 1.81, 7.583], [3.438, 4.258, 8.541], [8.342, 8.889, 7.103], [3.677, 10.497, 2.378], [1.272, 9.096, 6.001], [10.969, 6.421, 0.203], [10.591, 10.501, 8.26], [6.384, 7.496, 8.013], [2.582, 8.468, 3.541], [8.24, 3.955, 6.192], [7.738, 3.268, 3.608], [2.055, 3.716, 3.228], [5.752, 10.922, 4.59], [4.85, 10.176, 7.739], [10.53, 0.895, 10.308], [1.598, 3.904, 0.379], [3.415, 7.09, 7.623], [10.511, 2.82, 1.803], [2.56, 1.9, 9.423], [6.084, 1.026, 1.761], [10.954, 9.03, 3.258], [5.284, 3.925, 0.508], [2.097, 0.155, 0.406], [0.491, 6.617, 2.764], [10.216, 10.653, 5.391], [8.396, 6.507, 10.289], [1.741, 0.822, 7.166], [7.688, 6.293, 5.154], [6.489, 6.945, 1.003], [3.605, 5.811, 2.203]], "Sn": [[6.706, 5.403, 10.884], [1.231, 0.194, 5.281], [4.305, 9.605, 4.014], [10.162, 7.666, 1.653], [5.765, 0.527, 6.526], [9.168, 9.904, 3.734], [9.508, 5.595, 5.916], [0.998, 3.943, 4.906], [10.257, 5.884, 9.416], [9.008, 0.349, 8.96], [6.688, 1.451, 3.62], [4.147, 0.366, 0.755], [8.188, 7.925, 8.896], [2.999, 2.395, 7.547], [1.136, 8.026, 10.123], [6.862, 7.906, 6.077], [0.984, 7.661, 4.434], [5.916, 10.391, 9.454], [6.552, 4.31, 4.989]]}}, "structure_relaxed_by_dft": {"cubic_cell_side_angstrom": 11.076, "positions_angstrom": {"In": [[1.233, 0.266, 9.379], [4.123, 6.516, 4.247], [5.032, 5.774, 8.169], [1.435, 2.127, 1.929], [3.397, 3.529, 10.512], [10.451, 8.98, 6.93], [9.954, 2.752, 10.939], [3.152, 9.074, 7.132], [9.302, 1.693, 5.51], [1.677, 5.663, 1.391], [9.165, 4.258, 2.516], [6.651, 2.321, 0.264], [7.145, 7.342, 2.906], [4.324, 3.862, 2.55], [8.187, 3.43, 8.239], [4.513, 7.56, 0.796], [2.084, 5.549, 7.298], [1.625, 9.787, 1.964]], "O": [[7.084, 0.277, 8.08], [8.868, 6.279, 2.381], [4.889, 2.112, 7.152], [8.594, 0.713, 3.524], [8.973, 6.121, 7.798], [10.363, 7.381, 5.512], [10.256, 4.601, 4.28], [2.036, 9.406, 8.973], [6.602, 4.417, 9.072], [5.202, 2.83, 4.14], [8.136, 1.881, 10.012], [8.037, 3.966, 0.651], [7.599, 8.868, 4.452], [0.187, 4.828, 6.637], [5.809, 5.434, 3.46], [10.304, 7.995, 9.029], [7.836, 9.7, 9.867], [4.907, 6.218, 10.206], [5.212, 5.352, 6.098], [9.97, 3.966, 9.315], [1.138, 6.253, 9.055], [4.901, 8.244, 5.523], [7.19, 1.654, 5.629], [5.135, 8.127, 2.902], [2.144, 6.091, 5.07], [1.244, 0.4, 3.233], [3.24, 10.627, 5.425], [0.242, 2.076, 5.106], [2.449, 7.612, 0.503], [0.181, 9.026, 0.551], [3.513, 2.228, 1.348], [4.83, 9.596, 10.945], [2.542, 3.683, 6.138], [8.607, 8.923, 2.029], [5.271, 1.052, 10.266], [9.316, 1.812, 7.583], [3.434, 4.26, 8.535], [8.344, 8.886, 7.102], [3.681, 10.466, 2.357], [1.278, 9.077, 5.999], [10.938, 6.373, 0.219], [10.596, 10.497, 8.254], [6.371, 7.518, 8.024], [2.598, 8.442, 3.558], [8.227, 3.959, 6.186], [7.698, 3.285, 3.583], [2.044, 3.718, 3.205], [5.754, 10.92, 4.599], [4.844, 10.182, 7.736], [10.547, 0.903, 10.308], [1.576, 3.884, 0.355], [3.407, 7.086, 7.602], [10.496, 2.8, 1.811], [2.614, 1.874, 9.425], [6.072, 1.022, 1.774], [10.949, 9.026, 3.259], [5.288, 3.911, 0.515], [2.097, 0.142, 0.395], [0.492, 6.619, 2.758], [10.218, 10.655, 5.385], [8.384, 6.506, 10.29], [1.746, 0.829, 7.162], [7.671, 6.302, 5.161], [6.484, 6.942, 1.009], [3.595, 5.803, 2.18]], "Sn": [[6.694, 5.397, 10.887], [1.23, 0.203, 5.273], [4.304, 9.614, 4.013], [10.149, 7.652, 1.647], [5.791, 0.528, 6.534], [9.167, 9.912, 3.716], [9.496, 5.589, 5.913], [1.004, 3.956, 4.895], [10.247, 5.887, 9.413], [9.019, 0.352, 8.963], [6.68, 1.459, 3.628], [4.142, 0.363, 0.743], [8.187, 7.924, 8.896], [3.014, 2.391, 7.544], [1.142, 8.032, 10.103], [6.855, 7.921, 6.08], [0.979, 7.65, 4.434], [5.921, 10.365, 9.451], [6.527, 4.312, 4.994]]}}, "run_times": ["melt and quench on the learned potential PET-MAD-S 1.6 (97 atoms): 3,631 s on 16 vCPUs (Intel Xeon).", "r²SCAN response to a field in our DFT code, 4 runs (97 to 102 atoms): 27 to 31 s each on one H100."]}